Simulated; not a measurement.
{"formula": "Ca3Ag8", "space_group": "Im-3m", "property": "vacancy", "of": {"defect": "Ag vacancy", "site": ["Ag", "24h", 0, 0.3393, 0.3393], "charge": 0}, "method": {"name": "r²SCAN supercell, relaxed in a fixed cell", "program": "dft", "known_error": "In 25 pure metals the vacancy's energy was 0.3 eV from the measured one on average and up to 1.1 eV off; no alloy or metallic compound was checked, and of magnetic compounds only two oxides, whose O vacancies were 0.3 and 0.9 eV too high."}, "notes": ["It is in a supercell of 66 atoms that repeats every 9.9 Å.", "In the compound the chemical potential of Ag is at most its element's, and wherever it is lower, the vacancy costs less by as much.", "An element's sites are numbered in the order in which the structure lists them."], "structure": {"cell": {"a": 9.919}, "sites": [["Ca", "12e", 0.2825, 0, 0], ["Ag", "8c", 0.25, 0.25, 0.25], ["Ag", "24h", 0, 0.3393, 0.3393]], "relaxed_in": "r²SCAN", "starting_structure": "a calculated one from the Materials Project"}, "values": {"formation_energy_with_its_atom_put_in_its_element_eV": 0.77, "the_same_with_no_atom_moved_eV": 0.91, "element_as": "fcc Ag (space group Fm-3m)", "change_of_net_moment_muB": 0.0}, "ground_state": {"method": "r²SCAN", "program": "dft", "energy_above_hull_meV_per_atom": 38, "magnetic_order": "none"}, "notes_on_the_results": {"notes": ["Of the sites that DFT relaxed, the cheapest is Ag2.", "Relaxing moves the nearest atoms: 8 Ag by between 0.11 Å inwards and 0.10 Å outwards; 2 Ca by 0.22 Å inwards.", "A learned potential (PET-OMat) gave DFT its first guesses, and found no other low minimum by pushing the atoms around this vacancy. Also relaxed: Ag1, 0.07 eV higher (its largest move is Ag's 0.13 Å)."]}, "run_times": {"this_property": ["The learned potential PET-OMat, relaxations of a supercell with a vacancy (65 atoms, 2 defect positions): 55 s on 16 vCPUs (Intel Xeon).", "r²SCAN relaxation in a fixed cell, 3 runs (16 k-points, 4 steps): from 54 s to 2.1 min (both of those: 65 atoms) on 16 vCPUs (Intel Xeon), summing to 4.3 min.", "r²SCAN single point, 8 runs (65 atoms): from 37 s (16 k-points) to 4.2 min (100 k-points) on 16 vCPUs (Intel Xeon), summing to 18 min.", "r²SCAN single point, 2 runs (22 atoms): 29 s (48 k-points) and 1.8 min (300 k-points) on 4 vCPUs (Intel Xeon).", "Together these used 6.2 vCPU-hours.", "Its runs, timed or not, include those on the perfect crystal, but not any shared ones behind its element's energy."]}}